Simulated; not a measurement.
{"formula": "BaSr3Ca2Mo2O12", "space_group": "R3m", "property": "electronic permittivity and Born charges", "method": {"name": "HSE06 perturbation theory, with the ions held, on the structure from r²SCAN", "program": "dft", "known_error": "In our tests of HSE06 on 19 crystals without moments, the electronic permittivity was typically 2% from the measured one, and at worst 35% too low."}, "notes": ["The indices and the reflectance, at normal incidence, hold well below the gap and above the vibrations, and the polarisability is by Clausius and Mossotti's relation. A single permittivity is a mean over directions, and the single index and the reflectance follow from the mean electronic permittivity. The principal indices are listed lowest first, and the birefringence is their spread.", "Tensors have x along a and y in the plane of a and b, and a Born tensor is that of the atom at its site's listed position, with a row for each direction of the field. An element's sites are numbered in the structure's order.", "The remaining notes are on the crystal's structure and ground state.", "The gap in r²SCAN is typically 20 to 30% too narrow, by our tests."], "caution": "Some of these results are doubtful; see the notes after them.", "values": {"electronic_permittivity": 4.07, "refractive_index": 2.02, "principal_refractive_indices": [2.009, 2.021, 2.021], "birefringence": 0.011, "reflectance_below_the_gap": 0.114, "electronic_polarisability_Å3_per_formula_unit": 34.4, "electronic_permittivity_tensor": [[4.08, 0, 0], [0, 4.08, 0], [0, 0, 4.04]], "born_charges_e": [{"site": "Ba", "mean": 2.73, "tensor": [[2.69, 0, 0], [0, 2.69, 0], [0, 0, 2.81]]}, {"site": "Sr1", "mean": 2.56, "tensor": [[2.7, 0, 0], [0, 2.7, 0], [0, 0, 2.29]]}, {"site": "Sr2", "mean": 2.57, "tensor": [[2.48, 0, 0], [0, 2.48, 0], [0, 0, 2.74]]}, {"site": "Sr3", "mean": 2.58, "tensor": [[2.66, 0, 0], [0, 2.66, 0], [0, 0, 2.41]]}, {"site": "Ca1", "mean": 3.16, "tensor": [[3.15, 0, 0], [0, 3.15, 0], [0, 0, 3.17]]}, {"site": "Ca2", "mean": 3.2, "tensor": [[3.16, 0, 0], [0, 3.16, 0], [0, 0, 3.29]]}, {"site": "Mo1", "mean": 7.2, "tensor": [[7.31, 0, 0], [0, 7.31, 0], [0, 0, 6.99]]}, {"site": "Mo2", "mean": 7.33, "tensor": [[7.35, 0, 0], [0, 7.35, 0], [0, 0, 7.27]]}, {"site": "O1", "mean": -2.6, "tensor": [[-3.08, 0.7, 1.02], [0.7, -2.27, -0.59], [1.08, -0.63, -2.44]]}, {"site": "O2", "mean": -2.61, "tensor": [[-3.09, 0.8, 1.01], [0.8, -2.17, -0.58], [1.08, -0.63, -2.56]]}, {"site": "O3", "mean": -2.62, "tensor": [[-3.03, 0.75, 1.05], [0.75, -2.16, -0.61], [1.03, -0.6, -2.67]]}, {"site": "O4", "mean": -2.62, "tensor": [[-3.03, 0.74, 1.07], [0.74, -2.18, -0.62], [0.94, -0.54, -2.65]]}]}, "structure": {"cell": {"a": 5.842, "c": 28.94}, "sites": [["Ba", "3a", 0, 0, -0.0011], ["Sr", "3a", 0, 0, 0.2416], ["Sr", "3a", 0, 0, 0.4948], ["Sr", "3a", 0, 0, 0.7472], ["Ca", "3a", 0, 0, 0.1242], ["Ca", "3a", 0, 0, 0.6242], ["Mo", "3a", 0, 0, 0.3753], ["Mo", "3a", 0, 0, 0.8747], ["O", "9b", 0.1568, 0.8432, 0.3394], ["O", "9b", 0.1559, 0.8441, 0.8376], ["O", "9b", 0.1798, 0.8202, 0.58], ["O", "9b", 0.1822, 0.8178, 0.0823]], "relaxed_in": "r²SCAN", "starting_structure": "a calculated one from the Materials Project"}, "ground_state": {"method": "r²SCAN", "program": "dft", "energy_above_hull_meV_per_atom": 52, "magnetic_order": "none"}, "notes_on_the_results": {"notes": ["The structure's stability wasn't tested in HSE06. In r²SCAN a vibration at Γ is imaginary, at 169i cm⁻¹."]}, "run_times": {"this_property": ["HSE06 single point (20 atoms, 25 k-points): 21 s on 16 vCPUs (Intel Xeon).", "HSE06 DFPT permittivity and Born charges with their ground state (20 atoms, 25 k-points, further k-points of its own for the field's response): 56 s on 32 vCPUs (Intel Xeon).", "Together these used 35 vCPU-minutes."]}}